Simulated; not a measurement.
{"material": "Ru(0001) on La₂SiO₅(100) (X1 oxyorthosilicate structure)", "family": "metal films on oxides and halides", "design": {"metal": "Ru(0001)", "substrate": "La2SiO5(100)"}, "interface": "Ru(0001) on La₂SiO₅(100) (X1 oxyorthosilicate structure)", "metal_structure": "hcp", "model": "A clean film on a clean face, at 0 K. It is strained to a common cell with at least six of its atoms to a layer, and never to a smaller one or a multiple of that, even where the two lattices match, so it usually meets the face at many different sites. The work of adhesion is the work to part them, or twice the metal's surface energy if that is less. The contact angle follows from it by the Young–Dupré equation.", "method": "r²SCAN+rVV10 with PAW at 450 eV, in the DFT code. The learned potential PET-MAD searched for the face's reconstruction and the film's placing, and DFT relaxed the lowest that it found, with the ceramic's lower half held and the film's outer layers rigid. There is no dipole correction. Each material's crystal and surface energy, and an insulator's band edges, were calculated once beforehand, and aren't among this design's timed runs.", "check_against_measurements": {"summary": "The work of adhesion was compared with published wetting, mostly read at second hand (Harding 1970, Ogino 1973, Li 1992, Gladkikh 2015, and others). Nearly all is of liquid drops, whose works were divided by 0.78, the median ratio of the liquids' measured tensions to the calculated surface energies. On 46 pairs, changes were 0.73 J/m² off, against 0.84 for predicting none, but changes of substrate alone were no better than predicting none, and Fe, Co and Ni on silica came out about 1 J/m² too low. So the least change is supported only for a change of metal. A single contact angle, fitted to all pairs, does better, at 0.60. Pairs that reacted in the laboratory were left out, though some are allowed here, such as Ti on MgO. The angle was not scored, and the height and the barrier are unchecked. Three pairs that were found later, on Y₂O₃ and BaTiO₃, were missed by 0.4 to 0.6 J/m², and leave those figures nearly as they are. Only 16 of the listed crystals were compared, so the rest are unchecked, as are films of Sb, Bi and compounds.", "properties": {"work of adhesion": {"bar": "missed, with an error in a change of 0.73 J/m² where at most 0.45 was allowed, and 73% of signs right where 80% were needed", "least_change_taken_as_resolved": "0.8 J/m²"}}, "failed": {"a work of adhesion's change between two substrates": "an error in a change of 0.68 J/m², against a bar of 0.45 and 0.60 for predicting no change"}}, "caution": "Some of these results are doubtful; see the notes after them.", "work_of_adhesion_J_per_m2": 1.09, "work_to_part_J_per_m2": 1.09, "work_to_part_before_sides_relax_J_per_m2": 1.55, "work_to_part_by_PET_MAD_J_per_m2": 0.62, "given_back_as_sides_relax_J_per_m2": {"film": 0.11, "ceramic": 0.36}, "contact_angle_degrees": 132, "metal_surface_energy_J_per_m2": 3.24, "ceramic_surface_energy_mean_of_both_faces_J_per_m2": 1.08, "first_layer_above_highest_ceramic_atom_angstrom": 2.13, "first_layer_to_nearest_ceramic_atom": {"Ru–O": {"least_angstrom": 2.23, "mean_angstrom": 2.86, "film_atoms": 17, "film_atoms_near_the_least": 7, "near_means_within_angstrom": 0.35}, "Ru–La": {"least_angstrom": 2.79, "mean_angstrom": 3.39, "film_atoms": 17, "film_atoms_near_the_least": 4, "near_means_within_angstrom": 0.35}, "Ru–Si": {"least_angstrom": 3.22, "mean_angstrom": 3.8, "film_atoms": 17, "film_atoms_near_the_least": 6, "near_means_within_angstrom": 0.35}}, "in_the_top_angstrom_of_a_cell_of_the_bare_face": "6 O, 2 La and 2 Si", "area_angstrom2": 104.9, "film_principal_strains": [0.008, -0.0267], "angle_as_laid_between_film_shortest_in_plane_bond_and_face_shortest_repeat_degrees": 19.5, "k_mesh": [4, 2, 1], "electron_barrier_with_HSE06_edges_eV": 2.68, "ceramic_HSE06_gap_on_its_mesh_eV": 6.28, "barrier_range_over_the_middle_atoms_eV": 0.76, "barrier_definition": "The bulk's HSE06 conduction edge, lined up on the electrostatic potential at the slab's middle atoms, less the slab's r²SCAN+rVV10 Fermi level. The range is the span of those atoms' line-ups. That span is between single sites of a thin, relaxed slab, and isn't the mean's error. In 173 test designs the innermost atoms alone moved the mean by at most about 0.25 eV.", "bulk_HSE06_and_r2SCAN_edges_seconds_on_16_CPUs": 377, "crystals": ["La₂SiO₅ is indexed in P21/c, with a = 9.288 Å, b = 7.463 Å, c = 7.031 Å, β = 108.5°, as DFT relaxed it. It started from the Materials Project's entry mp-5152, which PET-MAD relaxed first."], "structure_relaxed_by_PET_MAD": {"cell_angstrom": [[0.0, 7.031, 0.0], [-14.926, 0.0, 0.0], [0.0, 0.0, 26.725]], "elements": ["O", "O", "O", "O", "La", "La", "La", "La", "O", "O", "O", "O", "Si", "Si", "Si", "Si", "O", "O", "O", "O", "O", "O", "O", "O", "O", "O", "O", "O", "La", "La", "La", "La", "La", "La", "La", "La", "O", "O", "O", "O", "O", "O", "O", "O", "O", "O", "O", "O", "Si", "Si", "Si", "Si", "O", "O", "O", "O", "La", "La", "La", "La", "O", "O", "O", "O", "Ru", "Ru", "Ru", "Ru", "Ru", "Ru", "Ru", "Ru", "Ru", "Ru", "Ru", "Ru", "Ru", "Ru", "Ru", "Ru", "Ru", "Ru", "Ru", "Ru", "Ru", "Ru", "Ru", "Ru", "Ru", "Ru", "Ru", "Ru", "Ru", "Ru", "Ru", "Ru", "Ru", "Ru", "Ru", "Ru", "Ru", "Ru", "Ru", "Ru", "Ru", "Ru", "Ru", "Ru", "Ru", "Ru", "Ru", "Ru", "Ru", "Ru", "Ru", "Ru", "Ru", "Ru", "Ru", "Ru", "Ru", "Ru", "Ru", "Ru", "Ru", "Ru", "Ru", "Ru", "Ru", "Ru", "Ru", "Ru"], "positions_angstrom": [[-2.059, 3.376, 5.5], [-9.522, 3.376, 5.5], [-1.668, 6.892, 5.501], [-9.131, 6.892, 5.501], [-4.406, 3.272, 5.561], [-11.868, 3.272, 5.561], [-6.784, 6.788, 5.561], [-14.246, 6.788, 5.561], [-4.18, 5.598, 5.518], [-11.643, 5.598, 5.518], [-7.01, 2.082, 5.517], [-14.473, 2.082, 5.517], [-0.591, 3.194, 6.141], [-8.054, 3.194, 6.141], [-3.137, 6.709, 6.142], [-10.6, 6.709, 6.142], [-4.153, 1.001, 6.192], [-11.616, 1.001, 6.192], [-7.038, 4.517, 6.192], [-14.501, 4.517, 6.192], [-0.87, 2.943, 7.774], [-8.333, 2.943, 7.774], [-2.858, 6.459, 7.774], [-10.321, 6.459, 7.774], [-6.56, 6.822, 7.823], [-14.023, 6.822, 7.823], [-4.633, 3.306, 7.822], [-12.096, 3.306, 7.822], [-4.654, 0.99, 8.697], [-12.117, 0.99, 8.697], [-6.54, 4.506, 8.697], [-14.003, 4.506, 8.697], [-0.953, 0.771, 8.898], [-8.368, 0.774, 9.076], [-2.794, 4.296, 9.03], [-10.264, 4.285, 8.965], [-2.845, 1.938, 9.799], [-10.234, 1.968, 9.78], [-0.927, 5.491, 9.77], [-8.359, 5.402, 9.821], [-4.713, 5.81, 10.124], [-12.269, 5.765, 9.98], [-6.429, 2.394, 10.106], [-13.989, 2.228, 9.791], [-0.493, 0.815, 11.383], [-7.562, 0.589, 11.458], [-3.157, 4.329, 11.522], [-10.778, 4.281, 11.438], [-4.333, 5.492, 11.719], [-11.759, 5.622, 11.558], [-6.718, 1.995, 11.704], [-14.308, 2.057, 11.414], [-0.311, 3.299, 11.916], [-7.826, 2.981, 12.43], [-3.514, 6.714, 12.461], [-10.606, 6.743, 11.856], [-0.707, 5.572, 12.122], [-8.244, 5.436, 12.152], [-2.798, 2.012, 12.139], [-10.514, 2.028, 12.143], [-5.692, 5.068, 12.518], [-13.093, 5.6, 12.51], [-5.288, 1.976, 12.502], [-12.874, 1.821, 12.097], [-11.882, 8.016, 14.888], [-10.953, 5.538, 14.886], [-10.146, 10.1, 14.921], [-14.502, 8.414, 14.874], [-13.564, 5.924, 14.715], [-12.743, 10.459, 14.866], [-17.09, 8.845, 14.927], [-16.244, 6.356, 14.907], [-15.392, 10.854, 14.849], [-19.848, 9.237, 14.667], [-18.814, 6.789, 14.74], [-17.977, 11.317, 14.831], [-22.507, 9.704, 14.708], [-21.579, 7.203, 14.84], [-20.636, 4.787, 14.692], [-24.171, 7.597, 14.895], [-23.32, 5.144, 14.95], [-13.068, 8.987, 16.95], [-12.203, 6.496, 16.932], [-11.32, 11.065, 16.958], [-15.688, 9.393, 16.97], [-14.792, 6.903, 16.921], [-13.941, 11.484, 16.901], [-18.376, 9.821, 16.898], [-17.475, 7.315, 16.945], [-16.575, 4.827, 16.937], [-20.969, 10.24, 16.79], [-20.066, 7.767, 16.842], [-19.219, 5.279, 16.85], [-23.585, 10.624, 16.957], [-22.704, 8.187, 16.907], [-21.805, 5.684, 16.92], [-10.439, 8.569, 16.961], [-24.487, 6.096, 16.985], [-11.877, 8.018, 19.097], [-10.999, 5.536, 19.097], [-10.121, 10.086, 19.097], [-14.511, 8.432, 19.097], [-13.633, 5.95, 19.097], [-12.755, 10.5, 19.097], [-17.145, 8.845, 19.097], [-16.267, 6.363, 19.097], [-15.389, 10.913, 19.097], [-19.779, 9.259, 19.097], [-18.901, 6.777, 19.097], [-18.023, 11.327, 19.097], [-22.413, 9.672, 19.097], [-21.535, 7.191, 19.097], [-20.657, 4.709, 19.097], [-24.169, 7.604, 19.097], [-23.291, 5.123, 19.097], [-13.048, 8.983, 21.225], [-12.17, 6.501, 21.225], [-11.292, 11.051, 21.225], [-15.682, 9.396, 21.225], [-14.804, 6.915, 21.225], [-13.926, 11.464, 21.225], [-18.316, 9.81, 21.225], [-17.438, 7.328, 21.225], [-16.56, 4.847, 21.225], [-20.95, 10.224, 21.225], [-20.072, 7.742, 21.225], [-19.194, 5.26, 21.225], [-23.584, 10.637, 21.225], [-22.706, 8.156, 21.225], [-21.828, 5.674, 21.225], [-10.414, 8.569, 21.225], [-24.462, 6.088, 21.225]]}, "structure_relaxed_by_DFT": {"cell_angstrom": [[0.0, 7.031, 0.0], [-14.926, 0.0, 0.0], [0.0, 0.0, 26.725]], "elements": ["O", "O", "O", "O", "La", "La", "La", "La", "O", "O", "O", "O", "Si", "Si", "Si", "Si", "O", "O", "O", "O", "O", "O", "O", "O", "O", "O", "O", "O", "La", "La", "La", "La", "La", "La", "La", "La", "O", "O", "O", "O", "O", "O", "O", "O", "O", "O", "O", "O", "Si", "Si", "Si", "Si", "O", "O", "O", "O", "La", "La", "La", "La", "O", "O", "O", "O", "Ru", "Ru", "Ru", "Ru", "Ru", "Ru", "Ru", "Ru", "Ru", "Ru", "Ru", "Ru", "Ru", "Ru", "Ru", "Ru", "Ru", "Ru", "Ru", "Ru", "Ru", "Ru", "Ru", "Ru", "Ru", "Ru", "Ru", "Ru", "Ru", "Ru", "Ru", "Ru", "Ru", "Ru", "Ru", "Ru", "Ru", "Ru", "Ru", "Ru", "Ru", "Ru", "Ru", "Ru", "Ru", "Ru", "Ru", "Ru", "Ru", "Ru", "Ru", "Ru", "Ru", "Ru", "Ru", "Ru", "Ru", "Ru", "Ru", "Ru", "Ru", "Ru", "Ru", "Ru", "Ru", "Ru", "Ru", "Ru"], "positions_angstrom": [[-2.059, 3.376, 5.5], [-9.522, 3.376, 5.5], [-1.668, 6.892, 5.501], [-9.131, 6.892, 5.501], [-4.406, 3.272, 5.561], [-11.868, 3.272, 5.561], [-6.784, 6.788, 5.561], [-14.246, 6.788, 5.561], [-4.18, 5.598, 5.518], [-11.643, 5.598, 5.518], [-7.01, 2.082, 5.517], [-14.473, 2.082, 5.517], [-0.591, 3.194, 6.141], [-8.054, 3.194, 6.141], [-3.137, 6.709, 6.142], [-10.6, 6.709, 6.142], [-4.153, 1.001, 6.192], [-11.616, 1.001, 6.192], [-7.038, 4.517, 6.192], [-14.501, 4.517, 6.192], [-0.87, 2.943, 7.774], [-8.333, 2.943, 7.774], [-2.858, 6.459, 7.774], [-10.321, 6.459, 7.774], [-6.56, 6.822, 7.823], [-14.023, 6.822, 7.823], [-4.633, 3.306, 7.822], [-12.096, 3.306, 7.822], [-4.654, 0.99, 8.697], [-12.117, 0.99, 8.697], [-6.54, 4.506, 8.697], [-14.003, 4.506, 8.697], [-0.934, 0.775, 8.932], [-8.389, 0.75, 8.993], [-2.799, 4.288, 8.972], [-10.263, 4.268, 8.924], [-2.821, 1.946, 9.764], [-10.25, 1.966, 9.751], [-0.926, 5.504, 9.762], [-8.383, 5.415, 9.766], [-4.744, 5.802, 10.047], [-12.307, 5.784, 9.928], [-6.416, 2.363, 10.036], [-13.841, 2.35, 10.075], [-0.496, 0.882, 11.42], [-7.663, 0.62, 11.389], [-3.206, 4.328, 11.472], [-10.837, 4.275, 11.389], [-4.383, 5.488, 11.641], [-11.82, 5.611, 11.504], [-6.768, 1.99, 11.618], [-14.329, 2.116, 11.638], [-0.364, 3.319, 12.221], [-7.868, 3.007, 12.304], [-3.568, 6.715, 12.363], [-10.728, 6.774, 11.838], [-0.817, 5.625, 12.099], [-8.28, 5.444, 12.085], [-2.88, 2.014, 12.11], [-10.394, 2.041, 12.105], [-5.748, 5.082, 12.434], [-13.161, 5.572, 12.446], [-5.369, 1.931, 12.459], [-13.032, 1.89, 12.616], [-11.966, 7.981, 14.757], [-11.004, 5.527, 14.793], [-10.177, 10.107, 14.84], [-14.547, 8.379, 14.783], [-13.615, 5.889, 14.656], [-12.795, 10.429, 14.753], [-17.166, 8.814, 14.84], [-16.323, 6.348, 14.824], [-15.461, 10.798, 14.693], [-19.905, 9.222, 14.644], [-18.876, 6.754, 14.651], [-18.048, 11.305, 14.763], [-22.543, 9.689, 14.65], [-21.62, 7.205, 14.773], [-20.685, 4.744, 14.636], [-24.2, 7.584, 14.808], [-23.384, 5.121, 14.846], [-13.11, 8.977, 16.843], [-12.248, 6.485, 16.832], [-11.377, 11.039, 16.84], [-15.747, 9.37, 16.84], [-14.851, 6.881, 16.811], [-13.992, 11.455, 16.79], [-18.414, 9.805, 16.819], [-17.515, 7.302, 16.854], [-16.627, 4.803, 16.824], [-21.017, 10.227, 16.756], [-20.124, 7.738, 16.792], [-19.265, 5.25, 16.791], [-23.646, 10.615, 16.868], [-22.765, 8.159, 16.814], [-21.863, 5.674, 16.82], [-10.489, 8.549, 16.848], [-24.536, 6.083, 16.858], [-11.931, 8.001, 18.965], [-11.053, 5.519, 18.965], [-10.175, 10.069, 18.965], [-14.565, 8.414, 18.965], [-13.687, 5.933, 18.965], [-12.809, 10.482, 18.965], [-17.199, 8.828, 18.965], [-16.321, 6.346, 18.965], [-15.443, 10.896, 18.965], [-19.833, 9.242, 18.965], [-18.955, 6.76, 18.965], [-18.077, 11.31, 18.965], [-22.467, 9.655, 18.965], [-21.589, 7.174, 18.965], [-20.711, 4.692, 18.965], [-24.223, 7.587, 18.965], [-23.345, 5.106, 18.965], [-13.102, 8.966, 21.093], [-12.224, 6.484, 21.093], [-11.346, 11.034, 21.093], [-15.736, 9.38, 21.093], [-14.858, 6.898, 21.093], [-13.98, 11.448, 21.093], [-18.37, 9.793, 21.093], [-17.492, 7.312, 21.093], [-16.614, 4.83, 21.093], [-21.004, 10.207, 21.093], [-20.126, 7.725, 21.093], [-19.248, 5.243, 21.093], [-23.638, 10.62, 21.093], [-22.76, 8.139, 21.093], [-21.882, 5.657, 21.093], [-10.468, 8.552, 21.093], [-24.516, 6.071, 21.093]]}, "notes_on_the_results": {"warnings": ["The ceramic's top, from which the height is taken, is at its highest O, and 0.44 Å above the bare face's. Of the atoms in its outer 1 Å, 6 of 12 O have risen by 0.17 to 0.44 Å, 2 of 4 Si have risen by 0.11 Å and 1 of 12 O has sunk by 0.30 Å. The rest have kept their heights within 0.1 Å."]}, "run_times": ["search of a film's placings with PET-MAD (132 atoms): 131 s on 16 vCPUs (AMD EPYC).", "r²SCAN+rVV10 relaxation of a slab, 5 runs (64 to 132 atoms): 132 to 1,163 s each on 16 vCPUs (AMD EPYC, Intel Xeon).", "r²SCAN+rVV10 levels of a slab (132 atoms): 142 s on 16 vCPUs (Intel Xeon)."]}